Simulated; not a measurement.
{"reaction": "[Ni(H₂O)₆]²⁺ + C₆H₈N₃O₂⁻ ⇌ [Ni(C₆H₈N₃O₂)(H₂O)₃]⁺ + 3 H₂O", "what": "Binding of C₆H₈N₃O₂⁻, to give Ni(II) with 1 × L-histidinate, at a net charge of +1", "ligand": {"name": "L-histidinate", "as_a_neutral_molecule": "C₆H₉N₃O₂", "SMILES_without_its_movable_protons,_and_with_its_donors_numbered": "[NH2:1][C@@H](Cc1c[n-:5]c[n:4]1)C([O-:2])=[O:3]"}, "about": "An equilibrium in water at 25 °C and infinite dilution, of the sort that decides what wet etches, cleans and polishes dissolve and keep in solution. A complex here has one central atom, and is given in its lowest form found, with whatever number of bound waters that has. Ions and ligands are crossed to fill series, so many of these species would really precipitate, polymerise or react further, or form too slowly to be seen, and none of that is considered.", "series": ["Binding of C₆H₈N₃O₂⁻, to give M(II) with 1 × L-histidinate, at a net charge of +1", "Binding of L, with a charge of −1, to give Ni(II) with 1 × L, at a net charge of +1", "Binding of C₆H₈N₃O₂⁻, to give Ni(II) with n × L-histidinate, at a net charge of +2 − n"], "method": {"solvent": "There are two models of the water, both inside a continuum. The fuller one gives each solute 12 explicit outer waters, beyond any that are bound to its centre. The other has no outer waters. The continuum has no hydrogen bonds, and hydrates small or highly charged ions too weakly, so without outer waters a reaction that neutralises charge is often too favourable by many powers of ten.", "structures": "The learned potential OrbMol-v2, with a cheap continuum and corrections from DFT, searched the number of bound waters, the donors, the protons' places, the shape and the conformation. The lowest forms were then relaxed in B3LYP-D4 by PySCF, in C-PCM water with SMD's radii, with def2-SVP on H to F, def2-TZVP on heavier atoms (less the main groups' f functions), and diffuse functions on N, chalcogens and halogens. They were ranked by their free energy in ωB97M-V, the main method, less 8 kJ/mol for each bound water, which is our estimate of its gain from outer waters. The lowest was given outer waters, as were any close second and any likely form with one or two more bound waters, which may last only among outer ones. The lowest of those was then taken, by that method and the potential's vibrations, or by DFT's own where those were in doubt. It's used in every method. The model with no outer waters uses the form from which that cluster was begun, which needn't be its own lowest. Except under its clusters, a species is described below as it is with no outer waters.", "outer_waters": "The learned potential searched about 250 arrangements of the outer waters on that form, and B3LYP-D4 relaxed the whole of the likeliest cluster in which the solute keeps its protons and ligands. Its vibrations are from one-sided differences of DFT's forces, less the potential's estimate of their anharmonic error. A solute X has the chemical potential of X(H₂O)₁₂, less that of (H₂O)₁₂ at a twelfth of the liquid's concentration. One minimum so stands for the liquid's many arrangements. Bound waters may come off as it relaxes, which leaves more than 12 outer ones, and those further ones are subtracted at water's own chemical potential. The solute's conformation isn't searched again among the waters, so it may keep an inner hydrogen bond that they would really open. A free ligand, or an ion with only water's ligands, usually has the mean of two or three independent searches. Any CCSD(T) value with outer waters is ωB97M-V's, plus what CCSD(T) changes in the reaction without them, in which each proton is for this counted as H₃O⁺ less H₂O. There is none if a species has another form among the waters.", "free_energies": "All methods share the terms for nuclear motion: a rigid rotor with B3LYP-D4's unscaled harmonic vibrations, from differences of its forces, with Grimme's free-rotor entropy for modes under about 100 cm⁻¹. Small imaginary wavenumbers, which waters' nearly free turns often give, count as real. The terms include the spin's multiplicity and the symmetry number, which for a complex and its clusters is that of its donors on the nearest ideal polyhedron, halved if it's chiral and its ligand isn't. A linear complex has the whole molecule's, if that is larger. Other forms, conformers and orbital degeneracy aren't counted. Solutes are at 1 mol/L, and water is the pure liquid.", "energies": "Final energies are single points by PySCF, in the def2-TZVPD basis with density fitting, in SMD's continuum of water at 25 °C, with SMD18's radii for Br and I and at least 2 Å for each metal. Elements past Kr have def2's scalar-relativistic core potentials, and there is no other relativity, no spin–orbit coupling and no counterpoise correction. The second continuum is C-PCM, with 1.2 times the van der Waals radii (1.32 Å for H, and at least 2.4 Å for metals) and no surface tensions. The values in a vacuum are on the same structures. There most ions with two or more negative charges don't bind their last electrons, which only the basis holds in. Open shells are unrestricted. Several fillings of the centre's open shell were tried where its levels lie close. ", "water": "With outer waters, a water molecule's chemical potential is the step from (H₂O)₁₂ to (H₂O)₁₃, by the means of about 16 searches of each. Without them, it's that of one molecule in the continuum, at 55.34 mol/L.", "properties": "Charges, spins and Wiberg's bond orders are of ωB97M-V's orbitals in SMD, in intrinsic atomic orbitals that are built on the free atoms' Hartree–Fock orbitals. The frontier levels are that calculation's too, where the lowest empty one is often a diffuse state, and the dipole is about the centre of mass.", "tests": "Of 464 species that were searched again with twice the starts, 13 came out over 14 kJ/mol lower with outer waters, which is 2.5 powers of ten in a constant, and 13 as much higher. The largest fall was 25 kJ/mol. Of 925 searches of outer waters on ions that had several, 1 ended over 25 kJ/mol above their middle one, or the lower of two. Such a stray is left out, but wouldn't be noticed in a complex with a ligand, which nearly always has only one. In 189 reactions with no outer waters, ωB97M-V/def2-QZVPPD was 2.9 kJ/mol from the main method on average (4.2% of their free energies' mean size). In 189 reactions with no outer waters, ωB97M-V by Psi4 was 0.9 kJ/mol from the main method on average (1.3% of their free energies' mean size).", "runs": "The runs below include those on rival forms, whose warnings needn't apply to the forms that are used."}, "results": [{"model": "with 12 outer waters", "equation": "[Ni(H₂O)₆]²⁺ + C₆H₈N₃O₂⁻ ⇌ [Ni(C₆H₈N₃O₂)(H₂O)₃]⁺ + 3 H₂O", "known_error": "Against 553 binding constants that were measured, or follow from measured constants, ωB97M-V's values with 12 outer waters were 2.5 powers of ten off on average (50% of their mean size), with a mean error of +1.8. The other methods' average misses were: PBE0-D3(BJ) 3.3, r²SCAN-D4 2.9, CCSD(T) 2.5 (on 131). Between like-charged cases that differ only in the ion or the ligand, the 2741 changes were off by 67% of their measured mean size, and 92% of the 1754 of a power of ten or more had the right sign. Within one oxidation state, the 2708 changes were off by 67% of their measured mean size, and 92% of the 1736 of a power of ten or more had the right sign. The check of ωB97M-V, whose marks were 2 powers of ten, 50% and 85%, was missed. For the 80 with a ligand that we class, like this one, as binding by three or more donors, the mean error was +6.2, with a standard deviation of 4.0. For the 137 with this case's charges, the mean error was +1.3, with a standard deviation of 2.0. For the 43 with this ion, the mean error was +3.4, with a standard deviation of 2.5. For the 4 with this ligand, the mean error was +4.6.", "scatter": "Independent searches of one solute's outer waters scatter by about 6 kJ/mol, which here is a standard deviation of about 1.3 in the value.", "log₁₀ K of binding": {"ωB97M-V": 14.0, "PBE0-D3(BJ)": 15.1, "r²SCAN-D4": 14.3}, "agreement": "The 3 methods agree in sign, and span 1.1, or 8% of ωB97M-V's value. They share the structures and the model of the water, whose errors aren't in that spread."}, {"model": "with no outer waters", "equation": "[Ni(H₂O)₆]²⁺ + C₆H₈N₃O₂⁻ ⇌ [Ni(C₆H₈N₃O₂)(H₂O)₃]⁺ + 3 H₂O", "known_error": "Against 553 binding constants that were measured, or follow from measured constants, ωB97M-V's values with no outer waters were 9.3 powers of ten off on average (185% of their mean size), with a mean error of +9.3. The other methods' average misses were: PBE0-D3(BJ) 10.0, r²SCAN-D4 10.1, LC-ωPBE-D3(BJ) 10.4, CCSD(T) 9.1 (on 188). Between like-charged cases that differ only in the ion or the ligand, the 2741 changes were off by 121% of their measured mean size, and 93% of the 1754 of a power of ten or more had the right sign. Within one oxidation state, the 2708 changes were off by 120% of their measured mean size, and 93% of the 1736 of a power of ten or more had the right sign. The check of ωB97M-V, whose marks were 2 powers of ten, 50% and 85%, was missed. For the 80 with a ligand that we class, like this one, as binding by three or more donors, the mean error was +16.8, with a standard deviation of 9.9. For the 137 with this case's charges, the mean error was +7.7, with a standard deviation of 4.2. For the 43 with this ion, the mean error was +9.3, with a standard deviation of 5.4. For the 4 with this ligand, the mean error was +11.7.", "log₁₀ K of binding": {"ωB97M-V": 22.1, "PBE0-D3(BJ)": 22.9, "r²SCAN-D4": 22.7, "LC-ωPBE-D3(BJ)": 25.5}, "agreement": "The 4 methods agree in sign, and span 3.4, or 15% of ωB97M-V's value. They share the structures and the model of the water, whose errors aren't in that spread.", "in_another_continuum": {"ωB97M-V in C-PCM": 27.0}}], "free_energy's_parts_kJ_per_mol": {"ωB97M-V energy in a vacuum": -827.3, "ωB97M-V SMD solvation": 738.5, "B3LYP-D4 nuclear motion, with spin and symmetry": -37.3, "total with no outer waters": -126.1, "ωB97M-V change to the model with outer waters": 46.5, "total with 12 outer waters": -79.6}, "species": [{"species": "[Ni(H₂O)₆]²⁺", "spin": "triplet", "spins_tried": ["triplet"], "ωB97M-V_⟨S²⟩": 2.003, "coordination_number": 6, "shape": "octahedral", "bonds_to_the_centre": [{"donor": "H₂O", "B3LYP-D4_lengths_Å": [2.083, 2.084, 2.085, 2.086, 2.086, 2.088], "ωB97M-V_bond_orders": [0.17, 0.17, 0.17, 0.17, 0.17, 0.16]}], "ωB97M-V_charges_e": {"Ni": 1.42, "H₂O, on average": 0.1}, "ωB97M-V_spin_on_the_centre": 1.78, "most_positive_proton": {"on": "O", "ωB97M-V_charge_e": 0.436, "B3LYP-D4_bond_length_Å": 0.972}, "ωB97M-V_levels_eV": {"highest filled": -11.33, "lowest empty": 0.349}, "ωB97M-V_dipole_D": 3.65, "ωB97M-V_SMD_solvation_energy_kJ_per_mol": -916.6, "B3LYP-D4_zero_point_energy_kJ_per_mol": 390.5, "B3LYP-D4_symmetric_stretch_of_the_bonds_to_the_centre_cm⁻¹": 361, "symmetry_number": 24, "searched": {"relaxations by the learned potential": 264, "constitutions ranked by DFT": 7, "forms that DFT began to relax": 5}, "its_clusters_with_outer_waters": [{"hydrogen_bonds_given_to_the_outer_waters": 12, "hydrogen_bonds_taken_from_them": 6, "ωB97M-V_charge_on_them_e": 0.51, "B3LYP-D4_bonds_to_the_centre_Å": {"H₂O": [2.1, 2.103, 2.104, 2.112, 2.113, 2.114]}, "ωB97M-V_chemical_potential_less_that_with_no_outer_waters_kJ_per_mol": -19.2}, {"hydrogen_bonds_given_to_the_outer_waters": 12, "hydrogen_bonds_taken_from_them": 5, "ωB97M-V_charge_on_them_e": 0.55, "B3LYP-D4_bonds_to_the_centre_Å": {"H₂O": [2.098, 2.099, 2.101, 2.102, 2.119, 2.124]}, "ωB97M-V_chemical_potential_less_that_with_no_outer_waters_kJ_per_mol": -19.9}, {"hydrogen_bonds_given_to_the_outer_waters": 12, "hydrogen_bonds_taken_from_them": 5, "ωB97M-V_charge_on_them_e": 0.56, "B3LYP-D4_bonds_to_the_centre_Å": {"H₂O": [2.079, 2.094, 2.108, 2.108, 2.121, 2.14]}, "ωB97M-V_chemical_potential_less_that_with_no_outer_waters_kJ_per_mol": -19.3}]}, {"species": "C₆H₈N₃O₂⁻", "spin": "singlet", "the_ligands'_movable_protons_are_on": {"ring N (like atom 4)": 1}, "most_positive_proton": {"on": "N", "ωB97M-V_charge_e": 0.343, "B3LYP-D4_bond_length_Å": 1.027}, "ωB97M-V_most_negative_donor's_charge_e": -0.76, "ωB97M-V_levels_eV": {"highest filled": -8.426, "lowest empty": 1.103}, "ωB97M-V_dipole_D": 8.77, "ωB97M-V_SMD_solvation_energy_kJ_per_mol": -278.2, "B3LYP-D4_zero_point_energy_kJ_per_mol": 387.1, "symmetry_number": 1, "searched": {"relaxations by the learned potential": 440, "constitutions ranked by DFT": 8, "forms that DFT began to relax": 18}, "other_forms": [{"form": "C₆H₈N₃O₂⁻", "spin": "singlet", "the_ligands'_movable_protons_are_on": {"ring N (like atom 5)": 1}, "free_energy_above_it_with_no_outer_waters_kJ_per_mol": {"ωB97M-V": -2.7, "PBE0-D3(BJ)": -1.7, "r²SCAN-D4": -2.8, "LC-ωPBE-D3(BJ)": -2.7}}], "forms_compared_with_outer_waters": {"about": "Each is from its own search, and as DFT left it. Their free energies are by ωB97M-V and the learned potential's vibrations, and are unsure by about 10 kJ/mol. ", "forms": [{"form": "C₆H₈N₃O₂⁻", "spin": "singlet", "the_ligands'_movable_protons_are_on": {"ring N (like atom 4)": 1}, "free_energy_kJ_per_mol": 0}, {"form": "C₆H₈N₃O₂⁻", "spin": "singlet", "the_ligands'_movable_protons_are_on": {"ring N (like atom 5)": 1}, "free_energy_kJ_per_mol": 1}]}, "its_clusters_with_outer_waters": [{"hydrogen_bonds_given_to_the_outer_waters": 1, "hydrogen_bonds_taken_from_them": 7, "ωB97M-V_charge_on_them_e": -0.47, "ωB97M-V_chemical_potential_less_that_with_no_outer_waters_kJ_per_mol": -13.9}, {"hydrogen_bonds_given_to_the_outer_waters": 1, "hydrogen_bonds_taken_from_them": 8, "ωB97M-V_charge_on_them_e": -0.51, "ωB97M-V_chemical_potential_less_that_with_no_outer_waters_kJ_per_mol": -20.8}, {"hydrogen_bonds_given_to_the_outer_waters": 1, "hydrogen_bonds_taken_from_them": 7, "ωB97M-V_charge_on_them_e": -0.48, "ωB97M-V_chemical_potential_less_that_with_no_outer_waters_kJ_per_mol": -19.3}]}, {"species": "[Ni(C₆H₈N₃O₂)(H₂O)₃]⁺", "spin": "triplet", "spins_tried": ["triplet", "singlet"], "ωB97M-V_⟨S²⟩": 2.004, "coordination_number": 6, "shape": "octahedral", "opposite_each_other": ["H₂O and amine N of C₆H₈N₃O₂", "H₂O and carboxyl O of C₆H₈N₃O₂", "H₂O and ring N (like atom 4) of C₆H₈N₃O₂"], "bonds_to_the_centre": [{"donor": "ring N (like atom 4) of C₆H₈N₃O₂", "B3LYP-D4_lengths_Å": [2.053], "ωB97M-V_bond_orders": [0.23]}, {"donor": "carboxyl O of C₆H₈N₃O₂", "B3LYP-D4_lengths_Å": [2.069], "ωB97M-V_bond_orders": [0.19]}, {"donor": "amine N of C₆H₈N₃O₂", "B3LYP-D4_lengths_Å": [2.072], "ωB97M-V_bond_orders": [0.23]}, {"donor": "H₂O", "B3LYP-D4_lengths_Å": [2.13, 2.132, 2.145], "ωB97M-V_bond_orders": [0.14, 0.14, 0.14]}], "ωB97M-V_charges_e": {"Ni": 1.35, "C₆H₈N₃O₂": -0.6, "H₂O, on average": 0.08}, "ωB97M-V_spin_on_the_centre": 1.74, "the_ligands'_movable_protons_are_on": {"ring N (like atom 5)": 1}, "most_positive_proton": {"on": "O", "ωB97M-V_charge_e": 0.431, "B3LYP-D4_bond_length_Å": 0.971}, "ωB97M-V_levels_eV": {"highest filled": -8.951, "lowest empty": 0.606}, "ωB97M-V_dipole_D": 15.88, "ωB97M-V_SMD_solvation_energy_kJ_per_mol": -363.9, "B3LYP-D4_zero_point_energy_kJ_per_mol": 592.8, "symmetry_number": 1, "searched": {"relaxations by the learned potential": 528, "constitutions ranked by DFT": 64, "forms that DFT began to relax": 18}, "other_forms": [{"form": "[Ni(C₆H₈N₃O₂)(H₂O)₄]⁺", "spin": "triplet", "shape": "octahedral", "donors": {"amine N of C₆H₈N₃O₂": 1, "ring N (like atom 4) of C₆H₈N₃O₂": 1, "H₂O": 4}, "the_ligands'_movable_protons_are_on": {"ring N (like atom 5)": 1}, "free_energy_above_it_with_no_outer_waters_kJ_per_mol": {"ωB97M-V": 22.2, "PBE0-D3(BJ)": 18.9, "r²SCAN-D4": 19.9, "LC-ωPBE-D3(BJ)": 23.1}}, {"form": "[Ni(C₆H₈N₃O₂)(H₂O)₂]⁺", "spin": "triplet", "shape": "square pyramidal", "donors": {"amine N of C₆H₈N₃O₂": 1, "ring N (like atom 4) of C₆H₈N₃O₂": 1, "carboxyl O of C₆H₈N₃O₂": 1, "H₂O": 2}, "the_ligands'_movable_protons_are_on": {"ring N (like atom 5)": 1}, "free_energy_above_it_with_no_outer_waters_kJ_per_mol": {"ωB97M-V": 26.5, "PBE0-D3(BJ)": 18.7, "r²SCAN-D4": 27.4, "LC-ωPBE-D3(BJ)": 16.8}}], "B3LYP-D4_harmonic_wavenumbers_cm⁻¹": "20 50 64 84 95 107 115 124 134 137 158 169 204 209 230 253 265 284 301 319 332 347 435 444 450 452 463 542 557 579 583 614 616 649 676 695 725 797 828 855 887 922 950 989 1031 1051 1085 1104 1159 1161 1226 1234 1298 1328 1342 1368 1382 1415 1432 1485 1538 1576 1587 1588 1598 1615 1625 3035 3083 3112 3281 3284 3480 3551 3600 3750 3753 3753 3824 3828 3828", "B3LYP-D4_atoms_Å": "Ni 0.000 0.000 0.000; N -0.959 -1.672 0.759; C 0.013 -2.770 0.581; C -0.058 -3.316 -0.854; C 0.320 -2.347 -1.939; C 0.713 -2.626 -3.227; N 0.889 -1.408 -3.845; C 0.619 -0.435 -2.952; N 0.271 -0.970 -1.788; C 1.431 -2.256 0.911; O 1.618 -0.994 0.824; O 2.310 -3.084 1.214; H -1.854 -1.910 0.324; H -1.150 -1.526 1.753; H -0.205 -3.604 1.264; H 0.584 -4.206 -0.926; H -1.092 -3.668 -1.017; H 0.874 -3.568 -3.744; H 0.693 0.627 -3.173; O -0.226 1.130 1.809; O 1.165 1.665 -0.647; O -1.758 1.013 -0.651; H 1.181 -1.260 -4.809; H 0.287 0.743 2.537; H -1.140 1.163 2.135; H 1.355 2.265 0.092; H 2.033 1.415 -1.001; H -2.174 0.562 -1.403; H -1.571 1.910 -0.971", "its_clusters_with_outer_waters": [{"hydrogen_bonds_given_to_the_outer_waters": 7, "hydrogen_bonds_taken_from_them": 5, "ωB97M-V_charge_on_them_e": 0.09, "B3LYP-D4_bonds_to_the_centre_Å": {"ring N (like atom 4) of C₆H₈N₃O₂": [2.063], "amine N of C₆H₈N₃O₂": [2.079], "carboxyl O of C₆H₈N₃O₂": [2.095], "H₂O": [2.107, 2.13, 2.143]}, "ωB97M-V_chemical_potential_less_that_with_no_outer_waters_kJ_per_mol": -18.1}], "the_first_cluster's_B3LYP-D4_atoms_Å": "Ni 0.000 0.000 0.000; N -1.114 -1.686 0.488; C -0.291 -2.839 0.082; C -0.440 -3.105 -1.425; C 0.029 -2.002 -2.332; C 0.373 -2.093 -3.662; N 0.687 -0.813 -4.062; C 0.544 0.010 -3.003; N 0.144 -0.678 -1.943; C 1.173 -2.559 0.457; O 1.529 -1.342 0.501; O 1.946 -3.520 0.688; H -2.037 -1.731 0.043; H -1.259 -1.715 1.502; H -0.600 -3.753 0.611; H 0.094 -4.031 -1.678; H -1.510 -3.306 -1.609; H 0.418 -2.941 -4.339; H 0.740 1.078 -3.036; O 0.031 0.694 2.013; O 1.400 1.576 -0.387; O -1.624 1.276 -0.421; H 0.987 -0.532 -4.993; H 0.683 0.169 2.539; H -0.834 0.563 2.484; H 1.132 2.387 0.071; H 2.256 1.306 0.032; H -1.988 1.091 -1.318; H -1.405 2.247 -0.385; O -1.056 3.884 -0.118; H -0.394 4.231 -0.736; H -0.597 3.832 0.756; O 0.054 3.382 2.333; H 0.912 3.746 2.597; H 0.190 2.405 2.228; O -2.816 0.481 -2.762; H -2.238 0.190 -3.486; H -3.480 1.051 -3.181; O -2.306 0.451 3.369; H -2.271 1.358 3.757; H -2.951 0.503 2.623; O 3.551 -2.599 2.730; H 3.094 -2.970 1.936; H 4.316 -2.121 2.376; O -3.796 0.574 1.076; H -4.487 1.252 1.034; H -3.037 0.933 0.551; O -0.992 -2.041 3.669; H -0.063 -1.729 3.671; H -1.513 -1.213 3.678; O 1.176 -6.141 0.363; H 1.936 -6.563 -0.063; H 1.441 -5.196 0.470; O 1.604 -0.880 3.607; H 2.343 -1.468 3.301; H 1.876 -0.540 4.472; O -3.898 -1.428 -0.931; H -3.543 -0.861 -1.645; H -4.023 -0.800 -0.189; O 3.582 0.380 0.754; H 2.988 -0.408 0.767; H 3.696 0.622 1.686; O -2.001 3.075 4.191; H -1.233 3.286 3.610; H -1.677 3.204 5.096"}], "run_times": ["a search by a learned potential (OrbMol-v2, with a cheap continuum), with single points by B3LYP-D4 in C-PCM water in PySCF, 2 runs (3 to 19 atoms): 18 to 114 s each on 8 vCPUs (AMD EPYC, Intel Xeon).", "relaxation of the likeliest forms by B3LYP-D4 in C-PCM water, in PySCF, 3 runs (19 atoms): 378 to 597 s each on 8 vCPUs (AMD EPYC).", "a search by a learned potential (OrbMol-v2, with a cheap continuum), with single points and forces by B3LYP-D4 in C-PCM water in PySCF (19 atoms): 189 s on 8 vCPUs (AMD EPYC).", "relaxation of the likeliest forms by B3LYP-D4 in C-PCM water, in PySCF (3 atoms): 17 s on 4 vCPUs (AMD EPYC).", "vibrations by B3LYP-D4 in C-PCM water, in PySCF (3 atoms): 5 s on 4 vCPUs (AMD EPYC).", "def2-TZVPD single points in PySCF, in four functionals in SMD water, and in ωB97M-V also in C-PCM and a vacuum, 9 runs (3 to 19 atoms): 11 to 526 s each on 4 vCPUs (AMD EPYC, Intel Xeon).", "vibrations by B3LYP-D4 in C-PCM water, in PySCF, 4 runs (19 to 26 atoms): 224 to 1,902 s each on 16 vCPUs (AMD EPYC, Intel Xeon).", "a search of outer waters by a learned potential (OrbMol-v2, with a cheap continuum), 10 runs (55 to 65 atoms): 633 to 1,256 s each on 32 vCPUs (AMD EPYC, Intel Xeon).", "relaxation with outer waters by B3LYP-D4 in C-PCM water, in PySCF, 9 runs (55 atoms): 852 to 1,260 s each on 16 vCPUs (AMD EPYC, Intel Xeon).", "vibrations with outer waters by B3LYP-D4 in C-PCM water, in PySCF, 21 runs (55 to 65 atoms): 1,627 to 3,488 s each on 32 vCPUs (AMD EPYC, Intel Xeon).", "def2-TZVPD single points in PySCF, in three functionals in SMD water, 3 runs (55 atoms): 1,381 to 1,486 s each on 16 vCPUs (AMD EPYC, Intel Xeon).", "a search by a learned potential (OrbMol-v2, with a cheap continuum), with single points by B3LYP-D4 in C-PCM water in PySCF (19 atoms): 250 s on 16 vCPUs (AMD EPYC).", "a search by a learned potential (OrbMol-v2, with a cheap continuum), with single points and forces by B3LYP-D4 in C-PCM water in PySCF, 3 runs (19 to 35 atoms): 260 to 2,041 s each on 16 vCPUs (AMD EPYC).", "def2-TZVPD single points in PySCF, in three functionals in SMD water, 7 runs (55 to 65 atoms): 621 to 2,196 s each on 32 vCPUs (AMD EPYC, Intel Xeon).", "relaxation of the likeliest forms by B3LYP-D4 in C-PCM water, in PySCF, 2 runs (32 atoms): 1,527 to 2,019 s each on 16 vCPUs (AMD EPYC, Intel Xeon).", "def2-TZVPD single points in PySCF, in four functionals in SMD water, and in ωB97M-V also in C-PCM and a vacuum, 8 runs (26 to 32 atoms): 736 to 1,932 s each on 8 vCPUs (AMD EPYC, Intel Xeon).", "vibrations by B3LYP-D4 in C-PCM water, in PySCF, 2 runs (29 to 32 atoms): 1,195 to 1,805 s each on 32 vCPUs (AMD EPYC, Intel Xeon).", "relaxation with outer waters by B3LYP-D4 in C-PCM water, in PySCF (65 atoms): 1,316 s on 32 vCPUs (AMD EPYC)."]}